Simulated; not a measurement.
{"formula": "Co3InN", "space_group": "Pm-3m", "property": "surface energy and work function", "of": {"face": "(1 0 0)", "terminations": ["CoIn, with Co2N at 1.91 Å beneath it as cut", "Co2N, with CoIn at 1.91 Å beneath it as cut"]}, "method": {"name": "r²SCAN on a slab", "program": "dft", "known_error": "In our r²SCAN tests on four faces of Fe and Ni, work functions were 0.25 to 1.0 eV too low, and Fe's mean surface energy matched measurement; other magnets' are untested."}, "notes": ["The slab was started in the crystal's magnetic order, and no other was tried at the face.", "The surface stress is rough: in our test on one face of a metal, it went from 0.8 to 1.9 N/m with the mesh and the thickness.", "The moments are sizes, for each element's outermost atoms, however deep those lie. Each is within a sphere whose radius is about 0.4 of its atom's shortest bond, so a change in that bond at the face changes the value by that alone.", "The cut breaks 27.4 Co–Co (2.70 Å), 27.4 Co–In (2.70 Å) and 6.8 Co–N (1.91 Å) bonds per nm², for the two new faces together.", "The slab's two sides differ, so its energy and stress are their means, and any pair of numbers is in the order of the terminations.", "The slab is bare and stoichiometric. A learned potential (PET-OMat) chose its cut and starting positions, from which r²SCAN relaxed it, with its middle held. A reconstruction may have been missed, and no other thickness was tried.", "The remaining notes are on the crystal's structure and ground state.", "r²SCAN can give a metal moments that are too large, or that the real one lacks, and can choose the wrong order.", "r²SCAN puts the magnetic metals Cr, Fe and Co too low in energy beside many of their compounds, so this crystal's energy above the hull may be too high."], "structure": {"cell": {"a": 3.821}, "sites": [["Co", "3c", 0, 0.5, 0.5], ["In", "1a", 0, 0, 0], ["N", "1b", 0.5, 0.5, 0.5]], "relaxed_in": "r²SCAN", "starting_structure": "a calculated one from the Materials Project", "slab": {"atoms": 15, "thickness_A": 11.5, "surface_cell": {"a": 3.82, "b": 3.82, "gamma": 90.0}}}, "values": {"mean_surface_energy_J_per_m2": 1.35, "work_function_eV": [4.38, 4.33], "mean_tensile_surface_stress_averaged_over_directions_N_per_m": 3.8, "outer_atoms_move_out_from_slab_middle_A": [{"Co": -0.11, "In": 0.25}, {"Co": -0.06, "N": 0.04}], "moment_within_spheres_of_topmost_atoms_μB": [{"Co": 1.25}, {"Co": 1.47}], "their_moment_within_spheres_in_the_crystal_μB": [{"Co": 1.09}, {"Co": 1.09}]}, "ground_state": {"method": "r²SCAN", "program": "dft", "energy_above_hull_meV_per_atom": 41, "magnetic_order": "ferromagnetic"}, "run_times": {"this_property": ["The learned potential PET-OMat, first guess at the structure, which DFT may not use (5 atoms): 8 s on 4 vCPUs (Intel Xeon).", "The learned potential PET-OMat, screening and relaxations of candidate slabs, 3 runs (at most 96 atoms): from 28 s (1 face) to 1.9 min (7 faces) on 16 vCPUs, summing to 2.9 min.", "r²SCAN relaxation in a fixed cell, 4 runs (spin-polarised, cell with vacuum): from 25 s (15 atoms, 100 k-points, 6 steps) to 4.5 min (50 atoms, 28 k-points, 8 steps) on 16 vCPUs (AMD EPYC), summing to 7.5 min.", "r²SCAN single point, 6 runs (spin-polarised): from 29 s (15 atoms, 225 k-points, cell with vacuum) to 3.8 min (50 atoms, 60 k-points, cell with vacuum) on 16 vCPUs, summing to 8.6 min.", "r²SCAN single point, 2 runs (5 atoms, spin-polarised): 24 s (3,825 k-points) and 27 s (3,000 k-points) on 4 vCPUs (AMD EPYC).", "Together these used 5.1 vCPU-hours.", "These runs were for 4 cuts of its faces together."]}}